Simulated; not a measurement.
{"formula": "PdTiO4", "space_group": "I4_1md", "property": "point defect", "of": {"defect": "Al on Ti's site"}, "method": {"name": "r²SCAN supercell at one k-point, searched from several starting structures in PBEsol, relaxed in VASP, given its energies by single points in our DFT code, corrected for its size, and set against HSE06's band edges", "program": "VASP 6.6.1 for the supercells' structures, with our DFT code for their energies, our DFT code for the band edges and the permittivity, and pydefect 0.10.1 for the correction", "known_error": "Twenty-four acceptors' levels were 0.26 eV from measured ones on average, and mostly too deep, and localised holes were up to 0.8 eV too deep; formation energies were 0.5 eV off for Schottky and Frenkel pairs, nearly all in halides, and a like calculation of neutral oxygen vacancies was 0.8 eV off. All those tests but the oxygen vacancies' had VASP's energies for the supercells, and not our DFT code's. The cells weren't relaxed again in our DFT code, which would usually change the energies only slightly."}, "notes": ["Charges from +1 to −1 were calculated, in a supercell of 96 atoms whose images lie 11.0 Å apart. There, at one mean-value k-point, away from Γ, VASP relaxed eight defect structures with PBEsol, and then, with r²SCAN, the best at each charge that the defect held. A relaxation stops, often at its first step in the second functional, once it is predicted to gain under 4 meV more in the first or 8 meV in the second, and that gain is counted. One that runs out of steps may have up to 50 meV left. The size correction (after Kumagai and Oba) uses a static permittivity of 30 to 51 by axis.", "Only the nearest neighbours are listed, so longer bonds may be left out."], "caution": "Some of these results are doubtful; see the notes after them.", "values": {"host_band_gap_eV": 2.16, "stable_charges": [0, -1], "further_charges_may_be_stable": true, "transition_levels": [{"charges": "0/-1", "above_valence_band_eV": 0.11, "below_conduction_band_eV": 2.04}], "formation_energy_with_fermi_level_at_valence_band_top_eV": {"0": 1.41, "-1": 1.52}, "formation_energy_with_fermi_level_in_mid_gap_eV": 0.45, "growth_for_these_energies": {"chemical_potentials_from_elements_at_0_K_eV": {"Al": -8.05, "Ti": -9.69}, "in_equilibrium_with": ["the phases into which the crystal would decompose, in its place", "solid PdO₂ (structure by analogy)", "solid TiO₂ from the Materials Project", "solid Al₂O₃ from the Materials Project", "solid Pd₂O₃ from OQMD"]}, "unpaired_electrons": {"0": 1, "-1": 0}}, "structure": {"cell": {"a": 6.477, "c": 6.044}, "sites": [["Pd", "4a", 0, 0, 0], ["Ti", "4a", 0, 0, 0.4919], ["O", "8b", 0, 0.305, 0.5038], ["O", "8b", 0, 0.306, 0.99]], "relaxed_in": "r²SCAN", "starting_structure": "a calculated one from the Alexandria database"}, "ground_state": {"method": "r²SCAN", "program": "our DFT code", "energy_above_hull_meV_per_atom": 27, "magnetic_order": "none"}, "notes_on_the_results": {"notes": ["Aligned by the mean electrostatic potential, HSE06's valence-band top lies 0.95 eV below r²SCAN's, and its conduction-band bottom 0.40 eV above r²SCAN's, whose gap is 0.81 eV with the supercell's settings. Unless it is said below, a deep level stays put while those edges move, so its depth changes by that edge's shift.", "The formation energies and levels are from single points in our DFT code with r²SCAN, at the same k-point, on the structures that VASP relaxed: the perfect cell's and the defect's at a charge of −1, and also as the trapped hole distorts it. The elements' energies are our DFT code's too, as the chemical potentials are. The structures, the spins and the orbitals that decide which states count are VASP's. So are r²SCAN's own gap and band edges above.", "At the level (0/−1) the hole is localised on and around one O (one with 1 Al, 1 Pd and 1 Ti neighbours), though it is at the point of spreading. Its energy is taken from the orbital that it empties, in the distorted cell with that orbital filled, since r²SCAN would spread it out, and moves with the valence-band top from r²SCAN to HSE06. In our tests holes that spread this far over their neighbours came out 0.2 to 0.3 eV too deep in a cell of the usual size. So this acceptor may really be shallow. It isn't known whether the defect can turn positive, since no starting structure put a second hole into the first one's distortion.", "At a charge of −1, it has 6 O at 1.88 to 1.93 Å, where Ti had 6 O at 1.91 to 1.98 Å. At a charge of 0 the defect has the localised hole. 29% of its orbital is on one O, with 18% on one Pd and 8% on another O nearby. The first O's bond to Al, of 1.88 Å, lengthens by 0.04 Å, its bond to Ti, of 1.91 Å, lengthens by 0.15 Å, and its bond to Pd, of 1.98 Å, hardly changes.", "By these energies the crystal can't form from O₂ at 1000 K and 1 bar (−1.10 eV for O), so, of the growths that its competing phases allow, the one that needs the least of that gas is taken, whether or not it is the best. These energies put the crystal 27 meV per atom above its competing phases of other formulas, which is within the functional's error, so it is taken as level with them, which narrows the chemical potentials' range or fixes them.", "These further numbers aren't settled. The distortion that traps the hole costs 0.35 eV, so that its light would peak at 1.69 eV.", "Whether the perfect crystal traps a hole as deeply isn't known.", "With the Fermi level less than 0.63 eV below the conduction-band bottom its energy is below zero, so it would form until it had pushed the Fermi level back.", "The remaining notes are on the crystal's structure and ground state.", "In our tests on compounds of Rh, Ir, Pd, Pt or Au with oxygen or a halogen, so narrow a gap in r²SCAN was typically 45 to 65% narrower than HSE06's, which may itself be too wide."]}, "run_times": {"this_property": ["Our DFT code, r²SCAN single point (12 atoms, 72 k-points): 9 s on 4 vCPUs (Intel Xeon).", "Our DFT code, HSE06 single point with band energies (12 atoms, 5×5×5 k-mesh, bands at 5 k-points): 54 s on 16 vCPUs (Intel Xeon).", "Our DFT code, r²SCAN single point with band energies (12 atoms, 192 k-points, bands at 4 k-points): 11 s on 4 vCPUs (Intel Xeon).", "Our DFT code, r²SCAN DFPT Γ-point phonons, permittivity and Born charges with their ground state (12 atoms, 192 k-points, further k-points of its own for the field's response): 56 s on 16 vCPUs (Intel Xeon).", "pydefect, finite-size charge corrections, 14 runs: 2 to 3 s each on 4 vCPUs, summing to 29 s.", "Our DFT code, r²SCAN single point, 3 runs (96 atoms, 1 k-point): from 58 s (charged cell) to 2.9 min on 4 vCPUs (Intel Xeon), summing to 5.0 min.", "Our DFT code, r²SCAN single point with band energies (12 atoms, 192 k-points, bands at 18 k-points): 27 s on 4 vCPUs (Intel Xeon).", "Its runs, timed or not, include those on the perfect crystal, and any on an element, but not those behind its hull of competing phases."]}}